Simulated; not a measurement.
{"material": "amorphous SnSrO₃ on GaN", "family": "amorphous insulators on GaN and silicon carbide", "design": {"channel": "GaN", "host": "Sr", "guest": "Sn", "share": 0.5, "nitrogen": 0}, "what": "one periodic stack of amorphous SnSrO₃ and GaN(0001), with two interfaces", "formula": "Ga120Sn22Sr22H18N120O75", "method": "Quenched from the melt with the learned potential PET-MAD, and partly relaxed in r²SCAN with the channel's inner planes held. The barriers use this stack's line-up, HSE06 edges for the channel, and dielectric-dependent PBE0 edges for the vibrating glass. The channel is two mirrored halves, whose backs are capped with hydrogen and face each other across a gap.", "check_against_measurements": {"summary": "Barriers for holes were compared with 18 photoemission values from three groups, mostly of simple oxides on GaN. A change of insulator within one group's values was 0.63 eV off, against 1.03 eV for predicting no change, but among the metal oxides alone it was hardly better than predicting no change. Barriers for electrons failed the same check (1.6 eV off, no better than no change), and oxynitrides, the interface's own dipole and the other properties are unchecked.", "properties": {"barrier for holes": {"bar": "missed, with an error in a change of 0.63 eV, where 0.5 was allowed and predicting no change gives 1.03", "least_change_taken_as_resolved": "0.65 eV"}}, "failed": {"barrier for electrons": "an error in a change of 1.63 eV, against a bar of 0.50 and 1.60 for predicting no change"}}, "known_limit": "Against 12 measured cases on GaN and SiC, ten of this method's conduction edges were within about 0.8 eV, as often high as low. MgO's was about 3 eV too low, and that of an oxide of Al and Ti 1.5 eV too high. So a change in the barrier for electrons between insulators was no better than predicting none.", "caveats": ["By our own rule, a cell is partly crystallised if its cations' strongest Bragg peak is over half a perfect crystal's. Glassy ones have 0.15 to 0.4 of it, and some lie between.", "The hybrid's gaps of these glasses can miss those of real films by about 2 eV either way. Silica's is 9.9 eV against a measured 8.9 (Afanas'ev and Stesmans, 2000), and MgO's barriers on GaN are 2.3 eV for holes and 0.1 for electrons, against a measured 1.2 and 2.8 (Supardan and colleagues, 2019)."], "quench_ps": 13.8, "partly_crystallised": false, "strongest_bragg_peak_of_the_cations": 0.231, "barriers_ev": {"electrons": 0.582, "holes": 0.516}, "r2scan_gap_at_one_k_point_ev": 1.295, "largest_force_left_ev_angstrom": 0.074, "structure_from_learned_potential": {"lattice_angstrom": [[9.567, 5.524, 0.0], [-9.567, 5.524, 0.0], [0.0, 0.0, 48.674]], "sites_fractional": [["Ga", 0.9936, 0.4952, 0.5768], ["Ga", 0.1694, 0.8401, 0.5778], ["Ga", 0.9969, 0.9999, 0.567], ["Ga", 0.1673, 0.3391, 0.5746], ["Ga", 0.3257, 0.6643, 0.5758], ["Ga", 0.3336, 0.1697, 0.5788], ["Ga", 0.4967, 0.4996, 0.577], ["Ga", 0.6593, 0.8297, 0.5775], ["Ga", 0.5002, 0.002, 0.5775], ["Ga", 0.6661, 0.3345, 0.5774], ["Ga", 0.8366, 0.6703, 0.5794], ["Ga", 0.838, 0.1634, 0.5782], ["N", 0.1584, 0.6675, 0.5637], ["N", 0.3359, 0.0063, 0.564], ["N", 0.1671, 0.169, 0.5635], ["N", 0.3334, 0.5025, 0.5621], ["N", 0.4954, 0.8338, 0.5633], ["N", 0.4967, 0.3323, 0.5637], ["N", 0.6667, 0.6662, 0.5645], ["N", 0.8267, 0.9947, 0.5624], ["N", 0.671, 0.1667, 0.565], ["N", 0.8306, 0.5018, 0.5639], ["N", 0.002, 0.835, 0.5625], ["N", 0.9981, 0.332, 0.5626], ["Ga", 0.1652, 0.6666, 0.5236], ["Ga", 0.3339, 0.001, 0.5238], ["Ga", 0.1699, 0.1693, 0.5223], ["Ga", 0.3345, 0.5013, 0.5227], ["Ga", 0.4993, 0.8335, 0.5235], ["Ga", 0.4998, 0.3333, 0.5237], ["Ga", 0.6671, 0.6665, 0.5242], ["Ga", 0.8295, 0.9993, 0.5221], ["Ga", 0.6672, 0.1668, 0.5242], ["Ga", 0.8328, 0.5003, 0.5239], ["Ga", 0.0001, 0.8302, 0.5224], ["Ga", 0.9993, 0.3333, 0.523], ["N", 0.0, 0.5, 0.5099], ["N", 0.1667, 0.8333, 0.5099], ["N", 0.0, 0.0, 0.5099], ["N", 0.1667, 0.3333, 0.5099], ["N", 0.3333, 0.6667, 0.5099], ["N", 0.3333, 0.1667, 0.5099], ["N", 0.5, 0.5, 0.5099], ["N", 0.6667, 0.8333, 0.5099], ["N", 0.5, 0.0, 0.5099], ["N", 0.6667, 0.3333, 0.5099], ["N", 0.8333, 0.6667, 0.5099], ["N", 0.8333, 0.1667, 0.5099], ["Ga", 0.0, 0.5, 0.4697], ["Ga", 0.1667, 0.8333, 0.4697], ["Ga", 0.0, 0.0, 0.4697], ["Ga", 0.1667, 0.3333, 0.4697], ["Ga", 0.3333, 0.6667, 0.4697], ["Ga", 0.3333, 0.1667, 0.4697], ["Ga", 0.5, 0.5, 0.4697], ["Ga", 0.6667, 0.8333, 0.4697], ["Ga", 0.5, 0.0, 0.4697], ["Ga", 0.6667, 0.3333, 0.4697], ["Ga", 0.8333, 0.6667, 0.4697], ["Ga", 0.8333, 0.1667, 0.4697], ["N", 0.1667, 0.6667, 0.4566], ["N", 0.3333, 1.0, 0.4566], ["N", 0.1667, 0.1667, 0.4566], ["N", 0.3333, 0.5, 0.4566], ["N", 0.5, 0.8333, 0.4566], ["N", 0.5, 0.3333, 0.4566], ["N", 0.6667, 0.6667, 0.4566], ["N", 0.8333, 1.0, 0.4566], ["N", 0.6667, 0.1667, 0.4566], ["N", 0.8333, 0.5, 0.4566], ["N", 0.0, 0.8333, 0.4566], ["N", 1.0, 0.3333, 0.4566], ["Ga", 0.1667, 0.6667, 0.4164], ["Ga", 0.3333, 1.0, 0.4164], ["Ga", 0.1667, 0.1667, 0.4164], ["Ga", 0.3333, 0.5, 0.4164], ["Ga", 0.5, 0.8333, 0.4164], ["Ga", 0.5, 0.3333, 0.4164], ["Ga", 0.6667, 0.6667, 0.4164], ["Ga", 0.8333, 1.0, 0.4164], ["Ga", 0.6667, 0.1667, 0.4164], ["Ga", 0.8333, 0.5, 0.4164], ["Ga", 0.0, 0.8333, 0.4164], ["Ga", 1.0, 0.3333, 0.4164], ["N", 0.0, 0.5, 0.4032], ["N", 0.1667, 0.8333, 0.4032], ["N", 0.0, 0.0, 0.4032], ["N", 0.1667, 0.3333, 0.4032], ["N", 0.3333, 0.6667, 0.4032], ["N", 0.3333, 0.1667, 0.4032], ["N", 0.5, 0.5, 0.4032], ["N", 0.6667, 0.8333, 0.4032], ["N", 0.5, 0.0, 0.4032], ["N", 0.6667, 0.3333, 0.4032], ["N", 0.8333, 0.6667, 0.4032], ["N", 0.8333, 0.1667, 0.4032], ["Ga", 0.0, 0.5, 0.363], ["Ga", 0.1667, 0.8333, 0.363], ["Ga", 0.0, 0.0, 0.363], ["Ga", 0.1667, 0.3333, 0.363], ["Ga", 0.3333, 0.6667, 0.363], ["Ga", 0.3333, 0.1667, 0.363], ["Ga", 0.5, 0.5, 0.363], ["Ga", 0.6667, 0.8333, 0.363], ["Ga", 0.5, 0.0, 0.363], ["Ga", 0.6667, 0.3333, 0.363], ["Ga", 0.8333, 0.6667, 0.363], ["Ga", 0.8333, 0.1667, 0.363], ["N", 0.1667, 0.6667, 0.3499], ["N", 0.3333, 1.0, 0.3499], ["N", 0.1667, 0.1667, 0.3499], ["N", 0.3333, 0.5, 0.3499], ["N", 0.5, 0.8333, 0.3499], ["N", 0.5, 0.3333, 0.3499], ["N", 0.6667, 0.6667, 0.3499], ["N", 0.8333, 1.0, 0.3499], ["N", 0.6667, 0.1667, 0.3499], ["N", 0.8333, 0.5, 0.3499], ["N", 0.0, 0.8333, 0.3499], ["N", 1.0, 0.3333, 0.3499], ["H", 0.3333, 1.0, 0.3289], ["H", 0.1667, 0.1667, 0.3289], ["H", 0.3333, 0.5, 0.3289], ["H", 0.5, 0.8333, 0.3289], ["H", 0.6667, 0.6667, 0.3289], ["H", 0.6667, 0.1667, 0.3289], ["H", 0.8333, 0.5, 0.3289], ["H", 0.0, 0.8333, 0.3289], ["H", 1.0, 0.3333, 0.3289], ["Ga", 0.9983, 0.5021, 0.002], ["Ga", 0.1605, 0.8325, 0.0003], ["Ga", 0.0038, 0.0052, 0.9994], ["Ga", 0.1696, 0.3376, 0.0009], ["Ga", 0.3293, 0.671, 0.0007], ["Ga", 0.3348, 0.1701, 0.0002], ["Ga", 0.5036, 0.5043, 0.0015], ["Ga", 0.6693, 0.8353, 0.9961], ["Ga", 0.4977, 0.999, 0.0088], ["Ga", 0.6668, 0.335, 0.9997], ["Ga", 0.8328, 0.667, 0.9984], ["Ga", 0.8388, 0.169, 0.9991], ["N", 0.1632, 0.6685, 0.0145], ["N", 0.3308, 0.0011, 0.0135], ["N", 0.1704, 0.1708, 0.0136], ["N", 0.3353, 0.5058, 0.0133], ["N", 0.5023, 0.8337, 0.0135], ["N", 0.5014, 0.3338, 0.0136], ["N", 0.6698, 0.6725, 0.0128], ["N", 0.834, 0.0016, 0.0122], ["N", 0.6678, 0.1678, 0.0127], ["N", 0.8303, 0.4997, 0.0134], ["N", 0.9959, 0.8352, 0.0132], ["N", 0.0013, 0.3358, 0.0137], ["Ga", 0.1663, 0.667, 0.0538], ["Ga", 0.3305, 1.0, 0.0543], ["Ga", 0.1665, 0.1668, 0.0534], ["Ga", 0.3335, 0.5005, 0.0533], ["Ga", 0.5012, 0.8307, 0.054], ["Ga", 0.5003, 0.3334, 0.0534], ["Ga", 0.6683, 0.6685, 0.0527], ["Ga", 0.8331, 0.9995, 0.0523], ["Ga", 0.6697, 0.1694, 0.054], ["Ga", 0.833, 0.5009, 0.0533], ["Ga", 0.9984, 0.8333, 0.0529], ["Ga", 0.0004, 0.3335, 0.0535], ["N", 0.0, 0.5, 0.0665], ["N", 0.1667, 0.8333, 0.0665], ["N", 0.0, 0.0, 0.0665], ["N", 0.1667, 0.3333, 0.0665], ["N", 0.3333, 0.6667, 0.0665], ["N", 0.3333, 0.1667, 0.0665], ["N", 0.5, 0.5, 0.0665], ["N", 0.6667, 0.8333, 0.0665], ["N", 0.5, 0.0, 0.0665], ["N", 0.6667, 0.3333, 0.0665], ["N", 0.8333, 0.6667, 0.0665], ["N", 0.8333, 0.1667, 0.0665], ["Ga", 0.0, 0.5, 0.1067], ["Ga", 0.1667, 0.8333, 0.1067], ["Ga", 0.0, 0.0, 0.1067], ["Ga", 0.1667, 0.3333, 0.1067], ["Ga", 0.3333, 0.6667, 0.1067], ["Ga", 0.3333, 0.1667, 0.1067], ["Ga", 0.5, 0.5, 0.1067], ["Ga", 0.6667, 0.8333, 0.1067], ["Ga", 0.5, 0.0, 0.1067], ["Ga", 0.6667, 0.3333, 0.1067], ["Ga", 0.8333, 0.6667, 0.1067], ["Ga", 0.8333, 0.1667, 0.1067], ["N", 0.1667, 0.6667, 0.1199], ["N", 0.3333, 1.0, 0.1199], ["N", 0.1667, 0.1667, 0.1199], ["N", 0.3333, 0.5, 0.1199], ["N", 0.5, 0.8333, 0.1199], ["N", 0.5, 0.3333, 0.1199], ["N", 0.6667, 0.6667, 0.1199], ["N", 0.8333, 1.0, 0.1199], ["N", 0.6667, 0.1667, 0.1199], ["N", 0.8333, 0.5, 0.1199], ["N", 0.0, 0.8333, 0.1199], ["N", 1.0, 0.3333, 0.1199], ["Ga", 0.1667, 0.6667, 0.1601], ["Ga", 0.3333, 1.0, 0.1601], ["Ga", 0.1667, 0.1667, 0.1601], ["Ga", 0.3333, 0.5, 0.1601], ["Ga", 0.5, 0.8333, 0.1601], ["Ga", 0.5, 0.3333, 0.1601], ["Ga", 0.6667, 0.6667, 0.1601], ["Ga", 0.8333, 1.0, 0.1601], ["Ga", 0.6667, 0.1667, 0.1601], ["Ga", 0.8333, 0.5, 0.1601], ["Ga", 0.0, 0.8333, 0.1601], ["Ga", 1.0, 0.3333, 0.1601], ["N", 0.0, 0.5, 0.1732], ["N", 0.1667, 0.8333, 0.1732], ["N", 0.0, 0.0, 0.1732], ["N", 0.1667, 0.3333, 0.1732], ["N", 0.3333, 0.6667, 0.1732], ["N", 0.3333, 0.1667, 0.1732], ["N", 0.5, 0.5, 0.1732], ["N", 0.6667, 0.8333, 0.1732], ["N", 0.5, 0.0, 0.1732], ["N", 0.6667, 0.3333, 0.1732], ["N", 0.8333, 0.6667, 0.1732], ["N", 0.8333, 0.1667, 0.1732], ["Ga", 0.0, 0.5, 0.2134], ["Ga", 0.1667, 0.8333, 0.2134], ["Ga", 0.0, 0.0, 0.2134], ["Ga", 0.1667, 0.3333, 0.2134], ["Ga", 0.3333, 0.6667, 0.2134], ["Ga", 0.3333, 0.1667, 0.2134], ["Ga", 0.5, 0.5, 0.2134], ["Ga", 0.6667, 0.8333, 0.2134], ["Ga", 0.5, 0.0, 0.2134], ["Ga", 0.6667, 0.3333, 0.2134], ["Ga", 0.8333, 0.6667, 0.2134], ["Ga", 0.8333, 0.1667, 0.2134], ["N", 0.1667, 0.6667, 0.2266], ["N", 0.3333, 1.0, 0.2266], ["N", 0.1667, 0.1667, 0.2266], ["N", 0.3333, 0.5, 0.2266], ["N", 0.5, 0.8333, 0.2266], ["N", 0.5, 0.3333, 0.2266], ["N", 0.6667, 0.6667, 0.2266], ["N", 0.8333, 1.0, 0.2266], ["N", 0.6667, 0.1667, 0.2266], ["N", 0.8333, 0.5, 0.2266], ["N", 0.0, 0.8333, 0.2266], ["N", 1.0, 0.3333, 0.2266], ["H", 0.3333, 1.0, 0.2475], ["H", 0.1667, 0.1667, 0.2475], ["H", 0.3333, 0.5, 0.2475], ["H", 0.5, 0.8333, 0.2475], ["H", 0.6667, 0.6667, 0.2475], ["H", 0.6667, 0.1667, 0.2475], ["H", 0.8333, 0.5, 0.2475], ["H", 0.0, 0.8333, 0.2475], ["H", 1.0, 0.3333, 0.2475], ["O", 0.6414, 0.8325, 0.6147], ["Sn", 0.561, 0.2781, 0.7675], ["Sr", 0.7159, 0.1703, 0.861], ["O", 0.8581, 0.8512, 0.6697], ["O", 0.1184, 0.0196, 0.7352], ["O", 0.7231, 0.9902, 0.8231], ["O", 0.3447, 0.6114, 0.8193], ["O", 0.6613, 0.3304, 0.9608], ["O", 0.6646, 0.4652, 0.9141], ["O", 0.0791, 0.4945, 0.778], ["O", 0.2175, 0.9113, 0.8241], ["Sr", 0.8821, 0.196, 0.7929], ["O", 0.7365, 0.7366, 0.7307], ["Sr", 0.3748, 0.9075, 0.7433], ["O", 0.6136, 0.9771, 0.7218], ["O", 0.3217, 0.7004, 0.9642], ["O", 0.5336, 0.1886, 0.8348], ["O", 0.4969, 0.1573, 0.6655], ["O", 0.5182, 0.2566, 0.7278], ["Sr", 0.3954, 0.5783, 0.9337], ["Sn", 0.6818, 0.3062, 0.6508], ["O", 0.1498, 0.7251, 0.7221], ["O", 0.9911, 0.5021, 0.9634], ["O", 0.9661, 0.4557, 0.6141], ["Sn", 0.0517, 0.5239, 0.8848], ["Sr", 0.7478, 0.2415, 0.7211], ["O", 0.3003, 0.6627, 0.6127], ["Sr", 0.7676, 0.6544, 0.7781], ["O", 0.4257, 0.6749, 0.8889], ["Sr", 0.6741, 0.6492, 0.6443], ["O", 0.1177, 0.052, 0.9042], ["O", 0.9993, 0.4146, 0.7229], ["O", 0.3462, 0.3317, 0.9193], ["Sr", 0.627, 0.5035, 0.7097], ["O", 0.112, 0.2182, 0.7793], ["O", 0.874, 0.7072, 0.6153], ["Sn", 0.0715, 0.3322, 0.6951], ["Sr", 0.0931, 0.8915, 0.8659], ["O", 0.5117, 0.5026, 0.9645], ["O", 0.7492, 0.4835, 0.6704], ["O", 0.177, 0.3542, 0.6125], ["O", 0.1574, 0.5338, 0.9209], ["O", 0.9046, 0.8308, 0.8247], ["O", 0.1627, 0.4145, 0.8684], ["Sn", 0.3349, 0.0073, 0.6419], ["O", 0.829, 0.6489, 0.9608], ["O", 0.8783, 0.3692, 0.9135], ["O", 0.843, 0.007, 0.7607], ["O", 0.3389, 0.8673, 0.9194], ["Sr", 0.7416, 0.9787, 0.6764], ["O", 0.1414, 0.834, 0.9638], ["Sn", 0.4621, 0.8047, 0.6329], ["O", 0.5288, 0.7529, 0.6662], ["Sr", 0.8644, 0.8492, 0.9305], ["Sr", 0.127, 0.6554, 0.8158], ["O", 0.8899, 0.1433, 0.6133], ["O", 0.1666, 0.1352, 0.8475], ["O", 0.185, 0.9861, 0.6682], ["Sr", 0.373, 0.2758, 0.8216], ["O", 0.0009, 0.6552, 0.9141], ["O", 0.908, 0.4811, 0.8568], ["Sn", 0.0324, 0.1348, 0.7424], ["Sr", 0.091, 0.9634, 0.7895], ["Sn", 0.6428, 0.8398, 0.7439], ["O", 0.4291, 0.7023, 0.7378], ["Sr", 0.2893, 0.4876, 0.7665], ["O", 0.8951, 0.0963, 0.8655], ["O", 0.1659, 0.3397, 0.9629], ["O", 0.4587, 0.4351, 0.8584], ["O", 0.4763, 0.4925, 0.6143], ["O", 0.0244, 0.0296, 0.9623], ["O", 0.6103, 0.7496, 0.7818], ["O", 0.0195, 0.7197, 0.7766], ["O", 0.8219, 0.2468, 0.6618], ["O", 0.3267, 0.8328, 0.6585], ["Sn", 0.8342, 0.5032, 0.9368], ["O", 0.8386, 0.1906, 0.9618], ["Sn", 0.0121, 0.575, 0.7481], ["Sr", 0.3171, 0.6697, 0.6936], ["O", 0.4411, 0.884, 0.7894], ["Sn", 0.4171, 0.0117, 0.8153], ["Sn", 0.8037, 0.8973, 0.8485], ["O", 0.5917, 0.9989, 0.8943], ["Sn", 0.0946, 0.1979, 0.8771], ["O", 0.5419, 0.4284, 0.7844], ["Sn", 0.321, 0.3456, 0.6367], ["Sn", 0.3797, 0.5549, 0.856], ["Sr", 0.6027, 0.0124, 0.941], ["Sn", 0.508, 0.355, 0.9412], ["O", 0.4851, 0.991, 0.6161], ["O", 0.4152, 0.4019, 0.6721], ["O", 0.8059, 0.5048, 0.7412], ["Sr", 0.98, 0.8217, 0.7071], ["O", 0.1747, 0.8793, 0.6147], ["Sr", 0.3075, 0.1811, 0.6996], ["O", 0.4604, 0.8946, 0.8434], ["O", 0.6637, 0.8465, 0.9591], ["O", 0.6333, 0.327, 0.6138], ["Sr", 0.0123, 0.9729, 0.6351], ["Sn", 0.5378, 0.807, 0.8132], ["Sn", 0.4052, 0.8425, 0.8826], ["O", 0.1094, 0.476, 0.6657], ["O", 0.835, 0.8036, 0.8814], ["Sn", 0.0039, 0.3432, 0.9414], ["O", 0.103, 0.2336, 0.6601], ["O", 0.1976, 0.7139, 0.8696], ["Sr", 0.7105, 0.5593, 0.8651], ["O", 0.2016, 0.3197, 0.7226], ["O", 0.3817, 0.1081, 0.7821], ["O", 0.3072, 0.1691, 0.6181], ["O", 0.7018, 0.2238, 0.7721], ["O", 0.9237, 0.1439, 0.709], ["Sn", 0.176, 0.1714, 0.9382], ["Sr", 0.0538, 0.6621, 0.642], ["Sn", 0.0017, 0.3192, 0.6351], ["O", 0.6021, 0.7228, 0.8438], ["O", 0.0464, 0.2288, 0.9162], ["O", 0.3457, 0.1811, 0.9618], ["Sn", 0.1781, 0.7158, 0.9397]]}, "structure_after_r2scan": {"lattice_angstrom": [[9.567, 5.524, 0.0], [-9.567, 5.524, 0.0], [0.0, 0.0, 48.674]], "sites_fractional": [["Ga", 0.9954, 0.4917, 0.5769], ["Ga", 0.1713, 0.8373, 0.5775], ["Ga", 0.9985, 0.9994, 0.5676], ["Ga", 0.1699, 0.3367, 0.5745], ["Ga", 0.3282, 0.6621, 0.5757], ["Ga", 0.3359, 0.1665, 0.5783], ["Ga", 0.4986, 0.4971, 0.5769], ["Ga", 0.662, 0.8272, 0.577], ["Ga", 0.5025, 0.9989, 0.5772], ["Ga", 0.6681, 0.3319, 0.5773], ["Ga", 0.8391, 0.6679, 0.5789], ["Ga", 0.84, 0.1612, 0.5776], ["N", 0.1604, 0.6646, 0.5638], ["N", 0.3381, 0.0035, 0.5638], ["N", 0.1697, 0.1671, 0.5633], ["N", 0.3356, 0.5006, 0.562], ["N", 0.4976, 0.8312, 0.5631], ["N", 0.4992, 0.33, 0.5636], ["N", 0.6686, 0.6634, 0.5643], ["N", 0.828, 0.9925, 0.562], ["N", 0.6726, 0.1645, 0.5647], ["N", 0.8331, 0.4991, 0.5638], ["N", 0.0043, 0.8345, 0.5625], ["N", 0.0008, 0.3299, 0.5624], ["Ga", 0.1654, 0.6661, 0.5237], ["Ga", 0.3343, 0.0008, 0.5237], ["Ga", 0.1699, 0.1691, 0.5224], ["Ga", 0.3347, 0.5011, 0.5227], ["Ga", 0.4995, 0.8333, 0.5234], ["Ga", 0.5001, 0.3331, 0.5237], ["Ga", 0.6671, 0.666, 0.5241], ["Ga", 0.8299, 0.9991, 0.5221], ["Ga", 0.6674, 0.1665, 0.5241], ["Ga", 0.8331, 0.5, 0.5239], ["Ga", 0.0003, 0.8304, 0.5225], ["Ga", 0.9997, 0.3333, 0.523], ["N", 0.0, 0.5, 0.5099], ["N", 0.1667, 0.8333, 0.5099], ["N", 0.0, 0.0, 0.5099], ["N", 0.1667, 0.3333, 0.5099], ["N", 0.3333, 0.6667, 0.5099], ["N", 0.3333, 0.1667, 0.5099], ["N", 0.5, 0.5, 0.5099], ["N", 0.6667, 0.8333, 0.5099], ["N", 0.5, 0.0, 0.5099], ["N", 0.6667, 0.3333, 0.5099], ["N", 0.8333, 0.6667, 0.5099], ["N", 0.8333, 0.1667, 0.5099], ["Ga", 0.0, 0.5, 0.4697], ["Ga", 0.1667, 0.8333, 0.4697], ["Ga", 0.0, 0.0, 0.4697], ["Ga", 0.1667, 0.3333, 0.4697], ["Ga", 0.3333, 0.6667, 0.4697], ["Ga", 0.3333, 0.1667, 0.4697], ["Ga", 0.5, 0.5, 0.4697], ["Ga", 0.6667, 0.8333, 0.4697], ["Ga", 0.5, 0.0, 0.4697], ["Ga", 0.6667, 0.3333, 0.4697], ["Ga", 0.8333, 0.6667, 0.4697], ["Ga", 0.8333, 0.1667, 0.4697], ["N", 0.1667, 0.6667, 0.4566], ["N", 0.3333, 1.0, 0.4566], ["N", 0.1667, 0.1667, 0.4566], ["N", 0.3333, 0.5, 0.4566], ["N", 0.5, 0.8333, 0.4566], ["N", 0.5, 0.3333, 0.4566], ["N", 0.6667, 0.6667, 0.4566], ["N", 0.8333, 1.0, 0.4566], ["N", 0.6667, 0.1667, 0.4566], ["N", 0.8333, 0.5, 0.4566], ["N", 0.0, 0.8333, 0.4566], ["N", 1.0, 0.3333, 0.4566], ["Ga", 0.1667, 0.6667, 0.4164], ["Ga", 0.3333, 1.0, 0.4164], ["Ga", 0.1667, 0.1667, 0.4164], ["Ga", 0.3333, 0.5, 0.4164], ["Ga", 0.5, 0.8333, 0.4164], ["Ga", 0.5, 0.3333, 0.4164], ["Ga", 0.6667, 0.6667, 0.4164], ["Ga", 0.8333, 1.0, 0.4164], ["Ga", 0.6667, 0.1667, 0.4164], ["Ga", 0.8333, 0.5, 0.4164], ["Ga", 0.0, 0.8333, 0.4164], ["Ga", 1.0, 0.3333, 0.4164], ["N", 0.0, 0.5, 0.4032], ["N", 0.1667, 0.8333, 0.4032], ["N", 0.0, 0.0, 0.4032], ["N", 0.1667, 0.3333, 0.4032], ["N", 0.3333, 0.6667, 0.4032], ["N", 0.3333, 0.1667, 0.4032], ["N", 0.5, 0.5, 0.4032], ["N", 0.6667, 0.8333, 0.4032], ["N", 0.5, 0.0, 0.4032], ["N", 0.6667, 0.3333, 0.4032], ["N", 0.8333, 0.6667, 0.4032], ["N", 0.8333, 0.1667, 0.4032], ["Ga", 0.0, 0.5, 0.363], ["Ga", 0.1667, 0.8333, 0.363], ["Ga", 0.0, 0.0, 0.363], ["Ga", 0.1667, 0.3333, 0.363], ["Ga", 0.3333, 0.6667, 0.363], ["Ga", 0.3333, 0.1667, 0.363], ["Ga", 0.5, 0.5, 0.363], ["Ga", 0.6667, 0.8333, 0.363], ["Ga", 0.5, 0.0, 0.363], ["Ga", 0.6667, 0.3333, 0.363], ["Ga", 0.8333, 0.6667, 0.363], ["Ga", 0.8333, 0.1667, 0.363], ["N", 0.1667, 0.6667, 0.3499], ["N", 0.3333, 1.0, 0.3499], ["N", 0.1667, 0.1667, 0.3499], ["N", 0.3333, 0.5, 0.3499], ["N", 0.5, 0.8333, 0.3499], ["N", 0.5, 0.3333, 0.3499], ["N", 0.6667, 0.6667, 0.3499], ["N", 0.8333, 1.0, 0.3499], ["N", 0.6667, 0.1667, 0.3499], ["N", 0.8333, 0.5, 0.3499], ["N", 0.0, 0.8333, 0.3499], ["N", 1.0, 0.3333, 0.3499], ["H", 0.3333, 1.0, 0.3289], ["H", 0.1667, 0.1667, 0.3289], ["H", 0.3333, 0.5, 0.3289], ["H", 0.5, 0.8333, 0.3289], ["H", 0.6667, 0.6667, 0.3289], ["H", 0.6667, 0.1667, 0.3289], ["H", 0.8333, 0.5, 0.3289], ["H", 0.0, 0.8333, 0.3289], ["H", 1.0, 0.3333, 0.3289], ["Ga", 0.9986, 0.501, 0.0018], ["Ga", 0.1604, 0.8312, 0.9997], ["Ga", 0.0035, 0.004, 0.9991], ["Ga", 0.1695, 0.3358, 0.0007], ["Ga", 0.3282, 0.6683, 0.0009], ["Ga", 0.3346, 0.1689, 1.0], ["Ga", 0.5034, 0.5028, 0.0012], ["Ga", 0.6689, 0.834, 0.9957], ["Ga", 0.4977, 0.998, 0.0086], ["Ga", 0.6664, 0.3337, 0.9996], ["Ga", 0.8323, 0.6649, 0.9982], ["Ga", 0.8384, 0.1678, 0.999], ["N", 0.1626, 0.6676, 0.0144], ["N", 0.3304, 0.0, 0.0132], ["N", 0.1702, 0.1694, 0.0135], ["N", 0.3351, 0.5036, 0.0133], ["N", 0.5016, 0.8323, 0.0132], ["N", 0.5014, 0.3327, 0.0135], ["N", 0.6698, 0.6712, 0.0126], ["N", 0.8337, 0.0004, 0.0121], ["N", 0.668, 0.167, 0.0126], ["N", 0.8305, 0.4982, 0.0133], ["N", 0.9961, 0.8338, 0.0129], ["N", 0.0015, 0.3348, 0.0135], ["Ga", 0.166, 0.6669, 0.0538], ["Ga", 0.3302, 0.9999, 0.0541], ["Ga", 0.1665, 0.1667, 0.0533], ["Ga", 0.3334, 0.5, 0.0533], ["Ga", 0.5012, 0.8306, 0.0538], ["Ga", 0.5002, 0.3334, 0.0534], ["Ga", 0.6682, 0.6684, 0.0525], ["Ga", 0.8331, 0.9992, 0.0522], ["Ga", 0.6696, 0.1694, 0.0538], ["Ga", 0.833, 0.5008, 0.0532], ["Ga", 0.9984, 0.8331, 0.0527], ["Ga", 0.0005, 0.3335, 0.0534], ["N", 0.0, 0.5, 0.0665], ["N", 0.1667, 0.8333, 0.0665], ["N", 0.0, 0.0, 0.0665], ["N", 0.1667, 0.3333, 0.0665], ["N", 0.3333, 0.6667, 0.0665], ["N", 0.3333, 0.1667, 0.0665], ["N", 0.5, 0.5, 0.0665], ["N", 0.6667, 0.8333, 0.0665], ["N", 0.5, 0.0, 0.0665], ["N", 0.6667, 0.3333, 0.0665], ["N", 0.8333, 0.6667, 0.0665], ["N", 0.8333, 0.1667, 0.0665], ["Ga", 0.0, 0.5, 0.1067], ["Ga", 0.1667, 0.8333, 0.1067], ["Ga", 0.0, 0.0, 0.1067], ["Ga", 0.1667, 0.3333, 0.1067], ["Ga", 0.3333, 0.6667, 0.1067], ["Ga", 0.3333, 0.1667, 0.1067], ["Ga", 0.5, 0.5, 0.1067], ["Ga", 0.6667, 0.8333, 0.1067], ["Ga", 0.5, 0.0, 0.1067], ["Ga", 0.6667, 0.3333, 0.1067], ["Ga", 0.8333, 0.6667, 0.1067], ["Ga", 0.8333, 0.1667, 0.1067], ["N", 0.1667, 0.6667, 0.1199], ["N", 0.3333, 1.0, 0.1199], ["N", 0.1667, 0.1667, 0.1199], ["N", 0.3333, 0.5, 0.1199], ["N", 0.5, 0.8333, 0.1199], ["N", 0.5, 0.3333, 0.1199], ["N", 0.6667, 0.6667, 0.1199], ["N", 0.8333, 1.0, 0.1199], ["N", 0.6667, 0.1667, 0.1199], ["N", 0.8333, 0.5, 0.1199], ["N", 0.0, 0.8333, 0.1199], ["N", 1.0, 0.3333, 0.1199], ["Ga", 0.1667, 0.6667, 0.1601], ["Ga", 0.3333, 1.0, 0.1601], ["Ga", 0.1667, 0.1667, 0.1601], ["Ga", 0.3333, 0.5, 0.1601], ["Ga", 0.5, 0.8333, 0.1601], ["Ga", 0.5, 0.3333, 0.1601], ["Ga", 0.6667, 0.6667, 0.1601], ["Ga", 0.8333, 1.0, 0.1601], ["Ga", 0.6667, 0.1667, 0.1601], ["Ga", 0.8333, 0.5, 0.1601], ["Ga", 0.0, 0.8333, 0.1601], ["Ga", 1.0, 0.3333, 0.1601], ["N", 0.0, 0.5, 0.1732], ["N", 0.1667, 0.8333, 0.1732], ["N", 0.0, 0.0, 0.1732], ["N", 0.1667, 0.3333, 0.1732], ["N", 0.3333, 0.6667, 0.1732], ["N", 0.3333, 0.1667, 0.1732], ["N", 0.5, 0.5, 0.1732], ["N", 0.6667, 0.8333, 0.1732], ["N", 0.5, 0.0, 0.1732], ["N", 0.6667, 0.3333, 0.1732], ["N", 0.8333, 0.6667, 0.1732], ["N", 0.8333, 0.1667, 0.1732], ["Ga", 0.0, 0.5, 0.2134], ["Ga", 0.1667, 0.8333, 0.2134], ["Ga", 0.0, 0.0, 0.2134], ["Ga", 0.1667, 0.3333, 0.2134], ["Ga", 0.3333, 0.6667, 0.2134], ["Ga", 0.3333, 0.1667, 0.2134], ["Ga", 0.5, 0.5, 0.2134], ["Ga", 0.6667, 0.8333, 0.2134], ["Ga", 0.5, 0.0, 0.2134], ["Ga", 0.6667, 0.3333, 0.2134], ["Ga", 0.8333, 0.6667, 0.2134], ["Ga", 0.8333, 0.1667, 0.2134], ["N", 0.1667, 0.6667, 0.2266], ["N", 0.3333, 1.0, 0.2266], ["N", 0.1667, 0.1667, 0.2266], ["N", 0.3333, 0.5, 0.2266], ["N", 0.5, 0.8333, 0.2266], ["N", 0.5, 0.3333, 0.2266], ["N", 0.6667, 0.6667, 0.2266], ["N", 0.8333, 1.0, 0.2266], ["N", 0.6667, 0.1667, 0.2266], ["N", 0.8333, 0.5, 0.2266], ["N", 0.0, 0.8333, 0.2266], ["N", 1.0, 0.3333, 0.2266], ["H", 0.3333, 1.0, 0.2475], ["H", 0.1667, 0.1667, 0.2475], ["H", 0.3333, 0.5, 0.2475], ["H", 0.5, 0.8333, 0.2475], ["H", 0.6667, 0.6667, 0.2475], ["H", 0.6667, 0.1667, 0.2475], ["H", 0.8333, 0.5, 0.2475], ["H", 0.0, 0.8333, 0.2475], ["H", 1.0, 0.3333, 0.2475], ["O", 0.6474, 0.826, 0.6143], ["Sn", 0.5689, 0.2583, 0.7674], ["Sr", 0.7227, 0.1684, 0.8597], ["O", 0.8648, 0.8366, 0.6699], ["O", 0.1271, 0.0056, 0.7343], ["O", 0.7211, 0.9732, 0.8225], ["O", 0.3483, 0.589, 0.8183], ["O", 0.6607, 0.3279, 0.9606], ["O", 0.6638, 0.4606, 0.9139], ["O", 0.0875, 0.4815, 0.7775], ["O", 0.2218, 0.9019, 0.8236], ["Sr", 0.8911, 0.1767, 0.793], ["O", 0.7417, 0.7182, 0.7306], ["Sr", 0.3871, 0.8979, 0.7422], ["O", 0.626, 0.9639, 0.722], ["O", 0.3131, 0.6839, 0.9644], ["O", 0.5376, 0.1701, 0.833], ["O", 0.5038, 0.1488, 0.6645], ["O", 0.5307, 0.2371, 0.7275], ["Sr", 0.4012, 0.5808, 0.9333], ["Sn", 0.6894, 0.2972, 0.6505], ["O", 0.1596, 0.715, 0.7224], ["O", 0.9915, 0.4987, 0.9631], ["O", 0.9733, 0.4499, 0.6141], ["Sn", 0.0521, 0.5133, 0.8845], ["Sr", 0.7635, 0.2307, 0.7214], ["O", 0.3082, 0.6564, 0.6126], ["Sr", 0.7726, 0.6349, 0.7779], ["O", 0.4285, 0.663, 0.8875], ["Sr", 0.6797, 0.6375, 0.6444], ["O", 0.1199, 0.0468, 0.9044], ["O", 0.0146, 0.4086, 0.7214], ["O", 0.3459, 0.3289, 0.9188], ["Sr", 0.6344, 0.4856, 0.7099], ["O", 0.1241, 0.2049, 0.7788], ["O", 0.8795, 0.7025, 0.6148], ["Sn", 0.0834, 0.3198, 0.6945], ["Sr", 0.0961, 0.8833, 0.8655], ["O", 0.51, 0.4976, 0.9642], ["O", 0.7578, 0.4746, 0.67], ["O", 0.1822, 0.3475, 0.6123], ["O", 0.1566, 0.524, 0.9204], ["O", 0.9104, 0.8213, 0.8249], ["O", 0.1647, 0.4038, 0.8678], ["Sn", 0.3417, 0.998, 0.6414], ["O", 0.8285, 0.6445, 0.9607], ["O", 0.8752, 0.3619, 0.9138], ["O", 0.855, 0.9911, 0.7602], ["O", 0.3416, 0.8489, 0.919], ["Sr", 0.7496, 0.9653, 0.6772], ["O", 0.1475, 0.8324, 0.963], ["Sn", 0.4701, 0.7982, 0.6328], ["O", 0.5368, 0.7446, 0.6657], ["Sr", 0.8704, 0.8436, 0.93], ["Sr", 0.1334, 0.6414, 0.8153], ["O", 0.8964, 0.1389, 0.612], ["O", 0.1686, 0.1264, 0.8476], ["O", 0.1928, 0.9761, 0.6678], ["Sr", 0.3735, 0.2563, 0.8205], ["O", 0.0003, 0.6484, 0.914], ["O", 0.908, 0.4633, 0.8564], ["Sn", 0.0444, 0.1229, 0.7419], ["Sr", 0.094, 0.9455, 0.7883], ["Sn", 0.6513, 0.8242, 0.7439], ["O", 0.4388, 0.6896, 0.7372], ["Sr", 0.2983, 0.4745, 0.7662], ["O", 0.8976, 0.088, 0.864], ["O", 0.1643, 0.3335, 0.9626], ["O", 0.4618, 0.4182, 0.8571], ["O", 0.48, 0.4844, 0.6142], ["O", 0.0247, 0.0256, 0.962], ["O", 0.6164, 0.7325, 0.7816], ["O", 0.0244, 0.704, 0.7763], ["O", 0.8273, 0.2355, 0.6613], ["O", 0.3345, 0.8245, 0.6583], ["Sn", 0.8331, 0.4979, 0.9367], ["O", 0.8394, 0.1866, 0.9617], ["Sn", 0.0224, 0.5625, 0.7477], ["Sr", 0.325, 0.6572, 0.6933], ["O", 0.4421, 0.8623, 0.7885], ["Sn", 0.4203, 0.992, 0.8143], ["Sn", 0.8058, 0.8862, 0.848], ["O", 0.5864, 0.9936, 0.8921], ["Sn", 0.095, 0.1887, 0.877], ["O", 0.5478, 0.409, 0.7832], ["Sn", 0.3252, 0.3356, 0.6365], ["Sn", 0.3821, 0.5375, 0.8555], ["Sr", 0.6094, 0.0132, 0.9389], ["Sn", 0.5066, 0.3509, 0.9409], ["O", 0.4897, 0.9834, 0.6156], ["O", 0.4193, 0.3892, 0.6718], ["O", 0.8165, 0.4893, 0.7404], ["Sr", 0.9862, 0.8048, 0.7071], ["O", 0.1807, 0.8706, 0.6145], ["Sr", 0.3183, 0.1668, 0.6996], ["O", 0.4512, 0.8654, 0.8418], ["O", 0.6612, 0.8418, 0.9586], ["O", 0.6433, 0.3231, 0.6138], ["Sr", 0.0191, 0.9624, 0.6355], ["Sn", 0.5392, 0.7863, 0.8126], ["Sn", 0.4043, 0.8285, 0.8815], ["O", 0.12, 0.4644, 0.665], ["O", 0.8372, 0.7967, 0.8814], ["Sn", 0.0039, 0.3382, 0.9412], ["O", 0.1068, 0.2198, 0.6593], ["O", 0.1953, 0.7019, 0.8692], ["Sr", 0.7126, 0.5529, 0.8646], ["O", 0.2125, 0.3063, 0.722], ["O", 0.3889, 0.088, 0.7806], ["O", 0.3117, 0.161, 0.6175], ["O", 0.7128, 0.2082, 0.7723], ["O", 0.9347, 0.1343, 0.709], ["Sn", 0.1755, 0.169, 0.9381], ["Sr", 0.064, 0.6551, 0.6422], ["Sn", 0.007, 0.3104, 0.6349], ["O", 0.6074, 0.7065, 0.8432], ["O", 0.042, 0.2205, 0.9158], ["O", 0.3452, 0.1785, 0.9615], ["Sn", 0.1761, 0.706, 0.9396]]}, "definitions": "The barrier for holes is the channel's valence edge less the insulator's, and that for electrons is the insulator's conduction edge less the channel's. By our own rule, the glass's valence edge passes over one filled level for every 20 anions, which in oxides usually puts it 0.2 to 0.7 eV under the highest, and with nitrogen can put it further. Its conduction edge passes over up to as many empty levels that are spread over fewer than ten atoms.", "run_times": ["r²SCAN and HSE06 on the channel's crystal (4 atoms): 11 s on 16 vCPUs (Intel Xeon).", "melt, quench and vibrations of the glass with PET-MAD, 6 runs (105 atoms): 1,059 to 1,743 s each on 4 vCPUs (AMD EPYC, Intel Xeon).", "r²SCAN relaxation of the glass in the DFT code, 6 runs (105 atoms): 160 to 940 s each on 16 vCPUs (AMD EPYC, Intel Xeon).", "levels of the glass in the DFT code, once with HSE06 and twice with dielectric-dependent PBE0, 6 runs (105 atoms): 333 to 503 s each on 16 vCPUs (AMD EPYC).", "melt and quench of the insulator on the channel with PET-MAD, 10 runs (287 atoms): 869 to 1,868 s each on 16 vCPUs (AMD EPYC, Intel Xeon).", "r²SCAN relaxation of the stack in the DFT code, 10 runs (377 atoms): 442 to 875 s each on 16 vCPUs (AMD EPYC, Intel Xeon)."]}